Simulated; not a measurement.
{"material": "amorphous SiO₂/largely crystalline HfO₂ with an oxide layer of 50% Pm and 50% Zr, at 3.6×10¹⁴ cations/cm²", "family": "thinner and thicker dipole layers between amorphous silica and largely crystalline hafnia", "design": {"dopant": "Pm", "codopant": "Zr", "share": 50, "cations": 4}, "added_cations_1e14_per_cm2": {"Pm": 1.81, "Zr": 1.81}, "method": "Learned potentials made this structure. NEP89 quenched the two films, and PET-MAD relaxed them, and then, with every mass set to 25 u, melted the middle of the stack at 5000 K, held it at 3200 K for 4.5 ps, cooled it to 1400 K in 9 ps and then to 100 K, and relaxed it. r²SCAN in our DFT code at 500 eV (PAW, Γ point, dipole correction) then relaxed it for up to 12 steps, towards 0.12 eV/Å. Atoms tagged 0 stayed where the potentials put them, and those tagged 2 moved as one body. The undoped stacks' and crystalline oxides' values were calculated beforehand in our DFT code, with the same PAW files. A threshold shift is the vacuum step of a blank, which is the same stack with a layer of HfO₂, less this stack's. The learned potential is poor for open 4f shells, so it melted La in place of Pm, and only the DFT relaxation tells the two apart. There Pm is trivalent, with its 4f electrons held in the core, so their levels are left out of the gap. The blank's layer has as many cations as this one. What HSE06 adds to the blank is taken from a blank with eight. No cell was tested for whether bonds still join the silica to the hafnia.", "check_against_measurements": "At this dose the method failed its check. With La, Al and Y, mean shifts from the blank were 0.165 V off, where predicting no shift gives 0.166, though the three came out in the measured order. From the stack with no layer, which wasn't the check's zero, they were 0.05 V off. The measured values were interpolated or scaled from other doses, and the other elements and quantities are unchecked at this one. No measured shift was compared for Pm. No measured shift was compared for Zr.", "limits": "There is no silicon channel, gate metal or fixed charge, and the layer was put at the interface by hand. The potentials have no explicit long-range electrostatics. PET-MAD's energies favour large dipoles more than r²SCAN's do, so it probably exaggerates differences between layers. The slab's free faces can set its gap. The melt's height is fixed by an assumed volume for each oxide, which the added thickness mostly repeats.", "note": "This is one small glass. Its step scatters from glass to glass by 0.6 to 1.2 V, depending on the layer, so only the mean of many is a prediction. A state's shares are as our DFT code divides it among the atoms, and another division would give other shares.", "caution": "Some of these results are doubtful; see the notes after them.", "zero_of_the_shifts": "The blank only adds HfO₂ to HfO₂, which should shift nothing, yet its vacuum step lies 0.21 ± 0.05 V from that of the stack with no layer, for an unknown cause. So the zero of these shifts is unsure by about that much, and those from the blank were mostly more negative than the measured ones.", "threshold_shift_of_all_cells_V": {"mean": -0.258, "standard_error": 0.069, "cells": 127, "mean_from_the_stack_with_no_layer": -0.045}, "r2SCAN": {"vacuum_step_hafnia_less_silica_eV": -0.619, "slab_gap_eV": 4.153, "highest_filled_state_shares": {"Si": 0.0, "O": 0.94, "Hf": 0.05, "Zr": 0.01, "Pm": 0.0}, "lowest_empty_state_shares": {"Si": 0.0, "O": 0.42, "Hf": 0.57, "Zr": 0.0, "Pm": 0.0}, "threshold_shift_V": -1.093, "largest_force_left_eV_per_angstrom": 0.85, "dopants": {"Pm": {"effective_coordination_number": 5.22, "oxygen_bond_angstrom": 2.37, "share_of_its_oxygens_on_Si": 0.09, "share_of_its_oxygens_on_Hf": 1.0}, "Zr": {"effective_coordination_number": 5.07, "oxygen_bond_angstrom": 2.065, "share_of_its_oxygens_on_Si": 0.27, "share_of_its_oxygens_on_Hf": 0.73}}, "Si_O_Si_bridges": 44, "oxygens_on_one_Si": 8, "O_O_bonds": 0}, "structure_from_the_learned_potentials": {"cell_angstrom": [10.5, 10.5, 29.0], "elements": "Si O Si O O O O Si Si Si O Si Si O O O O O Si O O O Si Si O O Si O O Si Si O Si O O O O O Si O O Si O O O O O Si Si O O O O Si Si O O O O O O Si Si O O O O Si O Si O O O Hf Hf O Hf Hf O Hf Hf O O O O O O O O O Hf Hf Hf O O O O O O O Hf Hf Hf Hf O O O O Hf O O O Hf O O Hf O O O O O Hf O O O O O Hf O O O O Hf O Hf Hf Hf Hf O O O O O Hf O O O O O Zr Pm O O Zr Pm", "tags": "11111001000011011001110101010110000100111000010100101100000111001011101122211121121121111122211112121112121211111212221211212212111211111211122111111111111", "positions_angstrom": [[6.358, 6.892, 10.023], [9.374, 9.532, 13.102], [1.82, 4.39, 10.97], [3.104, 1.252, 12.544], [7.22, 0.401, 10.252], [4.228, 0.771, 6.422], [3.615, 0.023, 8.776], [9.993, 6.17, 10.451], [8.544, 1.323, 6.538], [1.654, 8.799, 7.042], [7.317, 7.693, 6.519], [6.32, 3.353, 6.574], [7.64, 4.57, 11.386], [7.129, 3.287, 10.547], [10.498, 6.438, 8.963], [6.728, 5.903, 11.25], [9.077, 4.86, 10.693], [3.289, 8.769, 6.873], [4.272, 9.977, 7.391], [6.667, 8.42, 10.297], [1.124, 9.034, 12.068], [8.206, 5.008, 15.537], [1.027, 1.058, 6.253], [5.82, 3.034, 9.624], [3.034, 5.487, 8.439], [4.784, 2.217, 10.588], [7.544, 6.204, 7.162], [9.635, 7.431, 11.312], [8.376, 9.32, 8.402], [4.64, 1.275, 11.943], [6.984, 4.743, 14.376], [3.107, 3.1, 7.548], [0.102, 6.146, 7.383], [7.594, 2.522, 5.989], [7.888, 10.376, 6.122], [7.714, 4.215, 12.98], [9.104, 5.886, 6.854], [1.35, 9.315, 8.584], [1.707, 1.592, 11.84], [9.709, 10.387, 10.443], [0.897, 5.693, 11.248], [2.081, 4.222, 8.083], [1.308, 1.248, 7.859], [0.946, 4.78, 7.076], [2.177, 1.953, 5.475], [1.485, 3.216, 12.03], [8.712, 1.345, 8.182], [6.429, 9.76, 11.133], [7.343, 9.203, 7.122], [6.665, 4.953, 6.581], [5.496, 1.679, 13.224], [1.139, 9.95, 5.995], [4.922, 10.286, 11.342], [4.041, 5.504, 9.682], [8.544, 0.18, 9.306], [5.803, 9.532, 7.514], [6.145, 2.661, 8.052], [0.892, 7.412, 6.734], [7.179, 6.339, 8.74], [9.105, 3.739, 18.281], [1.445, 3.78, 9.518], [10.362, 10.039, 11.924], [2.012, 0.276, 8.97], [4.918, 3.121, 5.737], [3.313, 4.971, 11.035], [10.025, 1.533, 5.893], [1.782, 1.019, 10.351], [7.942, 9.618, 13.839], [5.207, 4.487, 9.358], [3.613, 2.255, 6.248], [4.737, 6.932, 9.835], [6.888, 9.416, 12.63], [2.112, 9.802, 21.676], [9.118, 8.131, 22.806], [0.379, 5.694, 21.198], [3.833, 6.381, 19.293], [9.166, 2.844, 20.663], [7.404, 0.497, 18.476], [9.128, 4.704, 21.704], [4.117, 0.356, 18.469], [5.806, 7.846, 18.918], [7.369, 6.886, 22.934], [7.373, 3.751, 20.244], [7.59, 1.27, 20.367], [5.617, 1.738, 22.381], [0.491, 6.178, 19.122], [7.567, 9.074, 19.278], [7.328, 6.453, 19.323], [0.269, 2.95, 16.386], [1.921, 2.755, 18.438], [3.86, 0.403, 22.213], [7.361, 0.402, 22.225], [5.616, 8.139, 22.8], [4.293, 1.842, 16.625], [3.889, 3.717, 20.004], [0.262, 5.573, 16.226], [2.23, 7.773, 17.018], [3.871, 9.325, 23.516], [7.65, 0.452, 14.648], [9.119, 1.734, 22.397], [0.575, 1.121, 17.304], [9.353, 6.985, 15.48], [2.229, 6.327, 15.651], [3.879, 5.697, 21.197], [3.931, 8.983, 19.264], [2.118, 1.738, 22.379], [7.196, 1.82, 16.872], [2.108, 7.232, 21.0], [7.443, 3.763, 17.104], [3.569, 1.141, 20.335], [9.601, 6.068, 13.632], [5.746, 4.385, 17.778], [2.06, 2.747, 20.607], [5.629, 4.711, 21.694], [0.385, 3.879, 20.116], [0.358, 0.4, 22.224], [5.61, 7.231, 20.994], [3.869, 6.884, 22.937], [6.12, 6.065, 14.263], [0.364, 9.32, 23.525], [7.775, 8.293, 14.796], [5.58, 7.842, 15.168], [7.358, 9.324, 23.525], [5.632, 7.334, 16.997], [2.128, 4.708, 21.695], [0.369, 6.88, 22.943], [0.375, 1.009, 12.509], [7.384, 5.695, 21.196], [0.341, 1.448, 20.443], [3.644, 7.483, 14.754], [0.701, 0.412, 15.538], [5.618, 9.804, 21.664], [5.896, 1.286, 15.182], [8.963, 7.488, 17.271], [0.513, 4.346, 17.938], [9.273, 7.992, 19.106], [5.669, 2.848, 20.665], [2.115, 8.134, 22.805], [2.348, 0.073, 17.579], [6.36, 3.454, 15.139], [0.517, 8.867, 19.214], [9.122, 7.228, 20.998], [9.112, 9.798, 21.679], [2.244, 7.863, 19.009], [9.333, 0.489, 18.002], [2.711, 4.755, 16.816], [5.044, 9.885, 15.104], [1.672, 5.555, 13.816], [0.647, 7.844, 14.836], [0.595, 7.17, 12.875], [0.007, 3.967, 14.336], [5.783, 9.933, 17.838], [5.538, 1.844, 18.918], [3.989, 3.521, 17.76], [2.491, 9.673, 15.338]]}, "structure_after_r2SCAN": {"cell_angstrom": [10.5, 10.5, 29.0], "elements": "Si O Si O O O O Si Si Si O Si Si O O O O O Si O O O Si Si O O Si O O Si Si O Si O O O O O Si O O Si O O O O O Si Si O O O O Si Si O O O O O O Si Si O O O O Si O Si O O O Hf Hf O Hf Hf O Hf Hf O O O O O O O O O Hf Hf Hf O O O O O O O Hf Hf Hf Hf O O O O Hf O O O Hf O O Hf O O O O O Hf O O O O O Hf O O O O Hf O Hf Hf Hf Hf O O O O O Hf O O O O O Zr Pm O O Zr Pm", "tags": "11111001000011011001110101010110000100111000010100101100000111001011101122211121121121111122211112121112121211111212221211212212111211111211122111111111111", "positions_angstrom": [[6.364, 6.912, 10.025], [9.441, 9.629, 12.904], [1.821, 4.476, 10.966], [3.149, 1.317, 12.554], [7.283, 0.38, 10.324], [4.228, 0.771, 6.422], [3.615, 0.023, 8.776], [9.96, 6.21, 10.431], [8.544, 1.323, 6.538], [1.654, 8.799, 7.042], [7.317, 7.693, 6.519], [6.32, 3.353, 6.574], [7.664, 4.608, 11.398], [7.111, 3.312, 10.598], [10.498, 6.438, 8.963], [6.707, 5.908, 11.239], [9.048, 4.902, 10.616], [3.289, 8.769, 6.873], [4.272, 9.977, 7.391], [6.664, 8.431, 10.375], [1.21, 9.185, 11.848], [8.394, 5.33, 15.517], [1.027, 1.058, 6.253], [5.831, 3.064, 9.627], [3.034, 5.487, 8.439], [4.771, 2.218, 10.524], [7.544, 6.204, 7.162], [9.622, 7.525, 11.211], [8.376, 9.32, 8.402], [4.701, 1.376, 11.956], [7.151, 5.055, 14.354], [3.107, 3.1, 7.548], [0.102, 6.146, 7.383], [7.594, 2.522, 5.989], [7.888, 10.376, 6.122], [7.918, 4.399, 12.999], [9.104, 5.886, 6.854], [1.35, 9.315, 8.584], [1.777, 1.702, 11.813], [9.806, 10.515, 10.316], [0.842, 5.73, 11.238], [2.081, 4.222, 8.083], [1.308, 1.248, 7.859], [0.946, 4.78, 7.076], [2.177, 1.953, 5.475], [1.544, 3.318, 12.056], [8.712, 1.345, 8.182], [6.461, 9.772, 11.213], [7.343, 9.203, 7.122], [6.665, 4.953, 6.581], [5.58, 1.982, 13.12], [1.139, 9.95, 5.995], [4.982, 10.347, 11.441], [4.056, 5.54, 9.663], [8.544, 0.18, 9.306], [5.803, 9.532, 7.514], [6.145, 2.661, 8.052], [0.892, 7.412, 6.734], [7.179, 6.339, 8.74], [9.61, 3.986, 18.063], [1.452, 3.813, 9.53], [10.45, 10.185, 11.784], [2.012, 0.276, 8.97], [4.918, 3.121, 5.737], [3.309, 5.061, 11.02], [10.025, 1.533, 5.893], [1.863, 1.109, 10.324], [8.113, 9.868, 13.779], [5.214, 4.511, 9.347], [3.613, 2.255, 6.248], [4.756, 6.968, 9.775], [6.924, 9.414, 12.733], [2.567, 10.322, 21.332], [9.573, 8.651, 22.463], [0.834, 6.214, 20.854], [4.312, 6.88, 18.955], [9.601, 3.344, 20.314], [7.67, 1.017, 18.098], [9.583, 5.225, 21.36], [4.416, 0.885, 18.067], [6.113, 8.108, 18.561], [7.824, 7.406, 22.59], [7.795, 4.268, 19.784], [7.995, 1.781, 20.02], [6.072, 2.258, 22.037], [1.289, 6.507, 18.786], [7.638, 9.593, 18.895], [7.678, 6.818, 18.939], [0.748, 3.268, 16.123], [2.44, 3.218, 18.194], [4.314, 0.923, 21.87], [7.816, 0.922, 21.881], [6.071, 8.659, 22.456], [4.519, 2.366, 16.378], [4.325, 4.26, 19.726], [0.467, 5.904, 16.062], [2.522, 8.227, 16.66], [4.326, 9.845, 23.173], [7.831, 0.814, 14.347], [9.574, 2.255, 22.053], [0.844, 1.419, 17.024], [9.556, 7.366, 15.486], [2.422, 6.713, 15.358], [4.334, 6.217, 20.853], [4.373, 9.481, 18.745], [2.573, 2.259, 22.035], [7.785, 2.333, 16.56], [2.562, 7.752, 20.656], [7.77, 4.198, 17.177], [4.088, 1.669, 19.985], [9.652, 6.434, 13.625], [6.051, 5.013, 17.563], [2.525, 3.281, 20.305], [6.084, 5.231, 21.35], [0.824, 4.354, 19.851], [0.813, 0.921, 21.88], [6.064, 7.751, 20.65], [4.324, 7.404, 22.593], [6.385, 6.42, 14.097], [0.819, 9.841, 23.181], [8.022, 8.68, 14.881], [5.715, 8.267, 14.762], [7.813, 9.844, 23.181], [5.83, 7.88, 16.608], [2.583, 5.229, 21.351], [0.824, 7.4, 22.599], [0.428, 1.118, 12.433], [7.839, 6.215, 20.852], [0.775, 1.913, 20.076], [3.795, 7.822, 14.359], [0.79, 0.577, 15.375], [6.073, 10.324, 21.321], [6.109, 1.631, 15.115], [9.634, 8.142, 17.235], [1.009, 4.707, 17.686], [9.643, 9.015, 18.9], [6.09, 3.376, 20.344], [2.57, 8.654, 22.461], [2.676, 0.538, 17.171], [6.406, 3.835, 15.082], [1.047, 9.439, 19.036], [9.577, 7.748, 20.655], [9.567, 10.318, 21.335], [2.637, 8.292, 18.648], [9.64, 0.532, 17.838], [3.003, 5.23, 16.546], [5.059, 10.28, 14.808], [1.746, 5.819, 13.639], [0.821, 8.158, 14.651], [0.632, 7.391, 12.734], [0.057, 4.375, 14.281], [6.091, 10.796, 17.125], [5.992, 2.468, 18.521], [4.374, 4.066, 17.432], [2.679, 9.959, 15.062]]}, "notes_on_the_results": {"known_limit": "Where our DFT code holds a lanthanide's 4f shell in the core, it uses pslibrary's PAW files with an added f projector. That projector was set by agreement with VASP, so a repeat in VASP isn't wholly independent. "}, "run_times": ["melt and quench of 2 cells with the learned potential PET-MAD, 64 runs (155 atoms): 2,363 to 4,359 s each on 4 vCPUs (AMD EPYC, Intel Xeon).", "r²SCAN relaxation in our DFT code, 127 runs (155 atoms): 109 to 729 s each on 16 vCPUs (AMD EPYC, Intel Xeon).", "HSE06 single point in our DFT code, 4 runs (155 atoms): 402 to 594 s each on 16 vCPUs (AMD EPYC)."]}